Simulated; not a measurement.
{"formula": "C32H32CuN2O10", "space_group": "P-1", "property": "band gap", "method": {"name": "HSE06, without phonons or spin–orbit coupling", "program": "dft", "known_error": "In our tests on nine magnetic oxides of copper, HSE06's gap was always wider than the measured one, by 1.4 eV on average."}, "notes": ["Excitations within a partly filled d shell can absorb light far below this gap.", "Coordinates of k are in the reciprocal axes of the conventional cell.", "The remaining notes are on the crystal's structure and ground state.", "r²SCAN binds monovalent Cu in oxides too weakly against divalent Cu and the metal, by about 0.1 eV for each Cu atom in our test against measurement. So it makes Cu₂O unstable against CuO and Cu, though the real one is stable.", "r²SCAN+rVV10 can choose the wrong magnetic order, or give one to a crystal that really has none."], "caution": "The crystal's structure or ground state is in some doubt; see the notes after the results.", "structure": {"cell": {"a": 5.739, "b": 10.925, "c": 11.958, "alpha": 78.21, "beta": 77.85, "gamma": 78.41}, "sites": [["N", "2i", 0.1535, 0.1519, 0.9855], ["H", "2i", 0.0639, 0.0538, 0.3522], ["H", "2i", 0.0847, 0.7398, 0.118], ["H", "2i", 0.0589, 0.4612, 0.8747], ["H", "2i", 0.174, 0.0318, 0.592], ["H", "2i", 0.2093, 0.845, 0.4652], ["H", "2i", 0.2553, 0.2283, 0.5375], ["H", "2i", 0.3238, 0.4574, 0.2552], ["H", "2i", 0.3557, 0.8596, 0.3197], ["H", "2i", 0.3754, 0.4266, 0.5514], ["H", "2i", 0.3336, 0.5724, 0.9146], ["H", "2i", 0.3845, 0.7033, 0.635], ["H", "2i", 0.3321, 0.2322, 0.3229], ["H", "2i", 0.4079, 0.0595, 0.0875], ["H", "2i", 0.4466, 0.658, 0.2686], ["H", "2i", 0.4194, 0.8604, 0.7062], ["H", "2i", 0.4185, 0.7534, 0.917], ["Cu", "1a", 0, 0, 0], ["C", "2i", 0.0032, 0.0316, 0.6532], ["C", "2i", 0.0335, 0.4978, 0.6496], ["C", "2i", 0.0566, 0.0125, 0.7747], ["C", "2i", 0.0597, 0.2626, 0.9266], ["C", "2i", 0.1055, 0.7294, 0.3665], ["C", "2i", 0.1039, 0.6173, 0.661], ["C", "2i", 0.1269, 0.2959, 0.5842], ["C", "2i", 0.143, 0.3739, 0.9219], ["C", "2i", 0.1817, 0.8503, 0.3762], ["C", "2i", 0.1984, 0.5269, 0.3005], ["C", "2i", 0.1961, 0.408, 0.5918], ["C", "2i", 0.2664, 0.6391, 0.3083], ["C", "2i", 0.3374, 0.1499, 0.0399], ["C", "2i", 0.3336, 0.3735, 0.9781], ["C", "2i", 0.417, 0.492, 0.9712], ["C", "2i", 0.4323, 0.2569, 0.0377], ["O", "2i", 0.0359, 0.2993, 0.2917], ["O", "2i", 0.1044, 0.9358, 0.1499], ["O", "2i", 0.2482, 0.9453, 0.8005], ["O", "2i", 0.3323, 0.6247, 0.6189], ["O", "2i", 0.485, 0.1949, 0.3495]], "relaxed_in": "r²SCAN+rVV10", "starting_structure": "a measured one from the Crystallography Open Database"}, "values": {"band_gap_eV": 3.0, "gap_type": "direct", "valence_top_at": "zone-boundary point k = (0.5, 0, 0)", "conduction_bottom_at": "zone-boundary point k = (0.5, 0, 0)", "least_direct_gap_eV": 3.0, "sizes_of_the_largest_moments_within_atomic_spheres_μB": {"Cu": 0.71}}, "ground_state": {"method": "r²SCAN+rVV10", "program": "dft", "energy_above_hull_meV_per_atom": 163, "band_gap_eV": 1.52, "magnetic_order": "ferromagnetic", "kind_of_order_is_decided_in_this_method": false}, "notes_on_the_results": {"notes": ["Both edges belong to the majority spin.", "The conduction bands are as low at the zone-boundary point k = (0.5, 0, 0.5), to within 0.01 eV.", "The remaining notes are on the crystal's structure and ground state.", "Its volume ends 6% smaller than in the measured structure from which it began. The calculation leaves out thermal and zero-point expansion.", "The magnetic order is undecided, since the lowest states are too close to rank with confidence."]}, "run_times": {"this_property": ["HSE06 single point with band energies (77 atoms, 12 k-points, bands at 5 k-points, spin-polarised): 82 s on 32 vCPUs (AMD EPYC)."]}}